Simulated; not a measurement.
{"guest": "Co", "face": "Ta(110)", "about": "Co in place of Ta, from the face inwards. That bears on whether it gathers at the face of a growing film of Ta, or is buried in it.", "method": "Plane-wave PAW DFT in VASP 6.6.1, with its usual datasets at 450 eV. rev-vdW-DF2 made the structures, from the proposals of the learned potential PET-MAD. RPBE, BEEF-vdW and r²SCAN+rVV10 are single points on those, with all lengths scaled to each one's own lattice. The face is an ideal one, in a small cell with no other defect, and energies are electronic unless they say otherwise. The slab is Ta48, 11.6 Å thick with its lowest 16 atoms held, in a cell of 0.62 nm² by 25.2 Å. Its k-mesh is 3×3 for structures and 4×4 shifted for energies, which are extrapolated from a Gaussian smearing of 0.2 eV, and have a dipole correction. The guest's runs have spin, starting with a moment on the guest or from another method's orbitals, and rev-vdW-DF2's nonlocal term has its form for spin. Against rev-vdW-DF2's, lengths are +1.2% in RPBE, +0.7% in BEEF-vdW, +0.1% in r²SCAN+rVV10. The guest is counted from ferromagnetic solid Co, and the atom that it replaces from solid Ta.", "search": "One Ta atom was replaced in each of 3 of its planes. At each site, PET-MAD relaxed 32 starts up to 1.5 Å off the site, and DFT the lowest one or two that stayed within 2.4 Å of it and left the other atoms on theirs. Any structure in which whole planes of the film had slid was set aside, even if lower, since these values are for the unfaulted film. The guest may be lower between the atoms, on top of the face, or where a neighbour has filled the site, none of which is sought here, and nor is any barrier.", "known_errors": ["Our check against measurements, mostly quoted ones, had only lone atoms in pure metals, with no halogen and only two on a lattice site. It added the interstitials' zero-point energies. For the deepest H's energy against the enthalpy of solution in the bulk, in 14 cases (H), rev-vdW-DF2 was off by a mean 0.11 eV (24% of their mean size), and by 21% in the changes between them, which met our mark. The first figure is 42% in RPBE, 52% in BEEF-vdW and 23% in r²SCAN+rVV10. For the face's state against the deepest, beside the enthalpy of segregation, in 15 cases (C, S, Si and H), rev-vdW-DF2 was off by a mean 0.29 eV (23% of their mean size), and by 56% in the changes between them, which missed our mark. The first figure is 25% in RPBE, 25% in BEEF-vdW and 30% in r²SCAN+rVV10. Those on a lattice site were off by 0.70 eV (50%) and 0.75 eV (79%), against measurements that we had marked beforehand as weak.", "In random samples, the differences between a case's states and tops moved by a mean 0.01 eV (1% of their mean size) and at most 0.10 eV, in 174 cases, with two more k-points each way in rev-vdW-DF2. Lone atoms' formation energies then moved by a mean 0.01 eV (1% of their mean size) and at most 0.14 eV, in 171 cases. The Bader charges' grid wasn't tested.", "Our DFT code, a second code with its own datasets, differed on the energies between states and tops by a mean 0.02 eV (1% of their mean size) and at most 0.14 eV, in 122 cases, and in r²SCAN+rVV10 by a mean 0.02 eV (1% of their mean size) and at most 0.15 eV, in 122 cases. It didn't repeat the formation energies.", "On lattice sites, a larger slab moved those differences in rev-vdW-DF2 by a mean 0.11 eV (13% of their mean size) and at most 0.53 eV, in 18 cases, and the formation energies by a mean 0.09 eV (5% of their mean size) and at most 0.59 eV, in 20 cases.", "Between the atoms, a larger slab moved those differences in rev-vdW-DF2 by a mean 0.08 eV (4% of their mean size) and at most 0.37 eV, in 9 cases, and the formation energies by a mean 0.05 eV (4% of their mean size) and at most 0.20 eV, in 9 cases.", "With three times the starts, on the same potential, 1 of 119 states and 1 of 15 tops were new or over 0.05 eV lower."], "sites": [{"site_under_the_outermost_atoms_Å": 0.0, "the_guest_lies": "in the site", "formation_energy_eV": {"rev-vdW-DF2": -0.25, "RPBE": -0.3, "BEEF-vdW": -0.29, "r²SCAN+rVV10": -0.05, "range": "0.25 eV, 112% of their mean size", "signs": "agree"}, "energy_over_that_at_4.6_Å_eV": {"rev-vdW-DF2": -0.18, "RPBE": -0.26, "BEEF-vdW": -0.29, "r²SCAN+rVV10": -0.15, "range": "0.14 eV, 64% of their mean size", "signs": "agree"}, "in_rev-vdW-DF2": {"move_off_the_site_Å": 0.32, "height_over_the_clean_face's_outermost_atoms_Å": -0.32, "nearest_neighbours_Å": {"Ta": [2.5, 2.5, 2.79, 2.79, 2.79, 2.79]}, "bader_charge_e": -0.8, "largest_move_of_a_film_atom_Å": 0.09, "it_and_its_neighbours_Å": "Co 0.00 0.00 -0.32; Ta 1.33 -0.94 -2.21; Ta -1.33 0.94 -2.21; Ta 0.01 2.78 -0.04; Ta 2.62 0.94 -0.04; Ta -2.62 -0.94 -0.04; Ta -0.01 -2.78 -0.04"}}, {"site_under_the_outermost_atoms_Å": 2.2, "the_guest_lies": "in the site", "formation_energy_eV": {"rev-vdW-DF2": 0.25, "RPBE": 0.24, "BEEF-vdW": 0.28, "r²SCAN+rVV10": 0.3, "range": "0.06 eV, 22% of their mean size", "signs": "agree"}, "energy_over_that_at_4.6_Å_eV": {"rev-vdW-DF2": 0.33, "RPBE": 0.27, "BEEF-vdW": 0.29, "r²SCAN+rVV10": 0.2, "range": "0.13 eV, 48% of their mean size", "signs": "agree"}, "in_rev-vdW-DF2": {"move_off_the_site_Å": 0.05, "height_over_the_clean_face's_outermost_atoms_Å": -2.29, "nearest_neighbours_Å": {"Ta": [2.63, 2.63, 2.79, 2.79, 2.81, 2.81, 2.81, 2.81]}, "bader_charge_e": -0.78, "largest_move_of_a_film_atom_Å": 0.2, "change_of_the_cell's_moment_μB": 0.2, "it_and_its_neighbours_Å": "Co 0.00 0.00 -2.29; Ta -1.28 0.90 -0.18; Ta 1.28 -0.90 -0.18; Ta 1.32 -0.93 -4.56; Ta -1.32 0.93 -4.56; Ta 2.65 0.93 -2.28; Ta 0.00 -2.81 -2.28; Ta 0.00 2.81 -2.28; Ta -2.65 -0.93 -2.28"}}, {"site_under_the_outermost_atoms_Å": 4.6, "the_guest_lies": "in the site", "formation_energy_eV": {"rev-vdW-DF2": -0.08, "RPBE": -0.03, "BEEF-vdW": 0.0, "r²SCAN+rVV10": 0.1, "range": "0.18 eV, of values near zero", "signs": "differ"}, "in_rev-vdW-DF2": {"move_off_the_site_Å": 0.05, "height_over_the_clean_face's_outermost_atoms_Å": -4.63, "nearest_neighbours_Å": {"Ta": [2.78, 2.78, 2.78, 2.78, 2.8, 2.8, 2.8, 2.8, 3.29, 3.29, 3.3, 3.3, 3.34, 3.34]}, "bader_charge_e": -0.82, "largest_move_of_a_film_atom_Å": 0.13, "it_and_its_neighbours_Å": "Co 0.00 0.00 -4.63; Ta 1.32 -0.93 -6.89; Ta -1.32 0.93 -6.89; Ta -1.32 0.94 -2.37; Ta 1.32 -0.94 -2.37; Ta 2.64 0.92 -4.63; Ta -0.01 2.80 -4.63; Ta 0.01 -2.80 -4.63; Ta -2.64 -0.92 -4.63; Ta 1.35 1.91 -2.31; Ta -1.35 -1.91 -2.31; Ta -1.35 -1.91 -6.95; Ta 1.35 1.92 -6.95; Ta 2.73 -1.93 -4.63; Ta -2.73 1.93 -4.63"}}], "doubts": ["Some of these results are doubtful; see the notes after them."], "notes_on_the_results": {"doubts": ["The state at 0.0 Å has almost no net moment in rev-vdW-DF2, RPBE and BEEF-vdW, and a second start, from scratch, found no lower state.", "The state at 2.2 Å has a moment in r²SCAN+rVV10 that differs from rev-vdW-DF2's by over 0.8 μB, so that method's structure may differ too.", "The state at 2.2 Å has almost no net moment in rev-vdW-DF2, and a second start, from scratch, found no lower state.", "The state at 4.6 Å has almost no net moment in rev-vdW-DF2, RPBE and BEEF-vdW, and a second start, from scratch, found no lower state."]}, "run_times": ["rev-vdW-DF2 single points on a crystal at several volumes in VASP, 2 runs (1 to 2 atoms): 398 to 432 s each on 16 vCPUs (AMD EPYC).", "RPBE single points on a crystal at several volumes in VASP, 2 runs (1 to 2 atoms): 25 to 76 s each on 16 vCPUs (AMD EPYC).", "BEEF-vdW single points on a crystal at several volumes in VASP, 2 runs (1 to 2 atoms): 386 to 399 s each on 16 vCPUs (AMD EPYC).", "r²SCAN+rVV10 single points on a crystal at several volumes in VASP, 2 runs (1 to 2 atoms): 97 to 214 s each on 16 vCPUs (AMD EPYC).", "a search with the learned potential PET-MAD, 4 runs (48 atoms): 24 to 43 s each on 16 vCPUs (AMD EPYC, Intel Xeon).", "rev-vdW-DF2 relaxation of a slab in VASP, with the learned potential PET-MAD choosing the steps, 5 runs (48 atoms): 746 to 2,867 s each on 16 vCPUs (AMD EPYC, Intel Xeon).", "rev-vdW-DF2 single point on a slab in VASP, with Bader's charges by critic2, 4 runs (48 atoms): 451 to 1,863 s each on 16 vCPUs (AMD EPYC, Intel Xeon).", "RPBE, BEEF-vdW and r²SCAN+rVV10 single points on a slab in VASP, 4 runs (48 atoms): 2,018 to 5,090 s each on 16 vCPUs (AMD EPYC, Intel Xeon).", "rev-vdW-DF2 test for spin in VASP (48 atoms): 1,242 s on 16 vCPUs (AMD EPYC).", "rev-vdW-DF2 single point on a slab in VASP, as a second start for a guest's moment, 3 runs (48 atoms): 1,653 to 7,812 s each on 32 vCPUs (AMD EPYC).", "RPBE single point on a slab in VASP, as a second start for a guest's moment, 2 runs (48 atoms): 679 to 846 s each on 32 vCPUs (Intel Xeon).", "BEEF-vdW single point on a slab in VASP, as a second start for a guest's moment, 2 runs (48 atoms): 1,148 to 2,034 s each on 32 vCPUs (AMD EPYC, Intel Xeon).", "r²SCAN+rVV10 single point on a slab in VASP, as a second start for a guest's moment, 2 runs (48 atoms): 7,583 to 10,349 s each on 32 vCPUs (AMD EPYC, Intel Xeon)."]}